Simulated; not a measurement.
{"formula": "Cs2NaTlBr6", "space_group": "Fm-3m", "property": "relaxed structure and formation energy", "method": {"name": "r²SCAN+rVV10", "program": "dft"}, "notes": ["A learned potential took the relaxation's first steps, and DFT finished it. No distortion of lower symmetry was looked for, except any that an order of spins or orbitals brings, so the crystal may be unstable against one.", "The values with spin–orbit coupling rest on a further run, with no atom moved. All the others leave it out.", "The hull is built from a list of measured and predicted phases of these elements, in the same method. Most of those were relaxed by a learned potential and then loosely by DFT, which in a few left the potential's cell as it was.", "Without spin–orbit coupling, which lowers free atoms of Tl, Pb, Bi and Po, the cohesive energy is too high.", "The formation energy is relative to bcc Cs, bcc Na, hcp Tl and solid Br₂.", "Our list of phases has no other structure of this formula, so none was compared.", "The relaxed crystal is itself among the listed phases, one from the Materials Project.", "The gap of a halide in r²SCAN+rVV10 is typically 25 to 35% too narrow, by our tests."], "structure": {"cell": {"a": 11.157}, "sites": [["Cs", "8c", 0.25, 0.25, 0.25], ["Na", "4a", 0, 0, 0], ["Tl", "4b", 0.5, 0.5, 0.5], ["Br", "24e", 0.2546, 0, 0]], "relaxed_in": "r²SCAN+rVV10", "before_relaxation": {"source": "a calculated one from the Materials Project", "space_group": "Fm-3m", "cell": {"a": 11.491}, "sites": [["Cs", "8c", 0.25, 0.25, 0.25], ["Na", "4a", 0, 0, 0], ["Tl", "4b", 0.5, 0.5, 0.5], ["Br", "24e", 0.257, 0, 0]]}}, "values": {"formation_energy_eV_per_atom": -1.463, "energy_above_hull_meV_per_atom": 9, "cohesive_energy_eV_per_atom": 2.86, "band_gap_eV": 1.28, "gap_is_direct": true, "least_direct_gap_eV": 1.28, "density_g_per_cm3": 4.65, "volume_Å3_per_atom": 34.72, "magnetic_order": "none", "formation_energy_with_spin_orbit_eV_per_atom": -1.454, "band_gap_with_spin_orbit_eV": 1.2, "least_direct_gap_with_spin_orbit_eV": 1.2, "dimensions_of_bonding": 3, "is_polar": false, "nearest_neighbours_Å": {"Tl–Br": 2.74, "Na–Br": 2.84, "Cs–Br": 3.94}, "neighbours": {"Cs": "12 Br at 3.94 Å [CsBr₁₂ cuboctahedron]", "Na": "6 Br at 2.84 Å [NaBr₆ octahedron]", "Tl": "6 Br at 2.74 Å [TlBr₆ octahedron]", "Br": "1 Tl at 2.74 Å, 1 Na at 2.84 Å and 4 Cs at 3.94 Å"}, "lowest_mixture_of_other_formulas": [{"formula": "Cs11Tl6Br29", "space_group": "C2", "share_of_atoms": 0.767, "formation_energy_eV_per_atom": -1.36, "structure_is_by_analogy": true}, {"formula": "NaBr", "space_group": "Fm-3m", "share_of_atoms": 0.2, "formation_energy_eV_per_atom": -1.8, "structure_is_from": "the Materials Project"}, {"formula": "CsBr", "space_group": "Pm-3m", "share_of_atoms": 0.033, "formation_energy_eV_per_atom": -2.06, "structure_is_from": "the Materials Project"}], "energy_above_that_mixture_meV_per_atom": 9}, "notes_on_the_results": {"notes": ["Through its 6 Br, Na shares corners with 6 Tl. Through its 6 Br, Tl shares corners with 6 Na. That count leaves out Cs.", "No moments survive from a start with parallel spins.", "The band gap is direct, at Γ."], "on_the_method": {"known_error": "On compounds with a large volume per atom in our tests, it missed measured formation enthalpies by 0.06 eV per atom and volumes by 1.7% on average. Its competing phases and elements may have used any of our builds. Put on one zero, their energies agreed within 0.13 meV per atom in nine of ten, but about one magnetic run in fifty ended in another state."}}, "run_times": {"relaxation_and_ground_state": ["r²SCAN+rVV10 single point, 3 runs (10 atoms): from 9 s (5×5×5 k-mesh) to 12 s (16 k-points) on 4 vCPUs (Intel Xeon), summing to 33 s.", "r²SCAN+rVV10 relaxation (10 atoms, 3×3×3 k-mesh, 5 steps): 16 s on 4 vCPUs (Intel Xeon).", "r²SCAN+rVV10 single point with band energies, 2 runs (10 atoms, 3×3×3 k-mesh): 5 s (bands at 2 k-points) and 11 s (bands at 20 k-points) on 4 vCPUs (Intel Xeon).", "r²SCAN+rVV10+SOC single point with band energies (10 atoms, 16 k-points, bands at 6 k-points): 4 s on 16 vCPUs (Intel Xeon).", "Together these used 5.4 vCPU-minutes."]}}